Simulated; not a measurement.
{"formula": "FeGa2(PO4)3", "space_group": "C2", "property": "surface energy and band edges", "of": {"face": "(1 0 1)", "termination": "O, with O at 0.99 Å beneath it as cut"}, "method": {"name": "r²SCAN+U (U = 2.5 eV on Fe) on a slab, with HSE06 for the band edges that are marked so", "program": "dft"}, "notes": ["The cut isn't flat, but goes round some atoms.", "The cut breaks 2.9 Fe–O (1.88 Å) and 2.9 Ga–O (1.82 Å) bonds per nm², for the two new faces together.", "With a U, the d or f electrons at a face may have several states, and no other was sought.", "The slab is bare and stoichiometric. A learned potential (PET-OMat) chose its cut and starting positions, from which r²SCAN+U relaxed it, with its middle held.", "The remaining notes are on the crystal's structure and ground state.", "In our tests on oxides, the gap in r²SCAN with a U missed measured ones by 0.5 eV on average, and was about as often too wide as too narrow.", "r²SCAN+U can choose the wrong magnetic order, or give one to a crystal that really has none."], "caution": "Some of these results are doubtful; see the notes after them.", "structure": {"cell": {"a": 8.647, "b": 4.902, "c": 11.158, "beta": 90.45}, "sites": [["Fe", "2a", 0, -0.0052, 0], ["Ga", "4c", 0.2304, 0.3174, 0.6643], ["P", "2b", 0, 0.0014, 0.5], ["P", "4c", 0.2273, 0.3177, 0.1705], ["O", "4c", 0.0491, 0.1829, 0.6058], ["O", "4c", 0.0701, 0.2051, 0.13], ["O", "4c", 0.1328, 0.816, 0.4596], ["O", "4c", 0.1599, 0.7906, 0.9345], ["O", "4c", 0.2081, 0.6635, 0.7203], ["O", "4c", 0.2055, 0.6178, 0.2061]], "relaxed_in": "r²SCAN+U (U = 2.5 eV on Fe)", "starting_structure": "a calculated one from the Materials Project", "slab": {"atoms": 180, "thickness_A": 17.0, "surface_cell": {"a": 4.9, "b": 28.34, "gamma": 90.0}}}, "values": {"surface_energy_J_per_m2": null, "ionisation_energy_eV": null, "electron_affinity_eV": null}, "ground_state": {"method": "r²SCAN+U", "program": "dft", "energy_above_hull_meV_per_atom": 6, "magnetic_order": "antiferromagnetic"}, "notes_on_the_results": {"notes": ["The slab, or the cell that it's set against, may not have kept the crystal's state of spins and orbitals, since the slab has under a quarter of that cell's gap. So its figures are unreliable, and none is given as a value."], "on_the_method": {"known_error": "None applies, since it gives no value."}}, "run_times": {"this_property": ["The learned potential PET-OMat, first guess at the structure, which DFT may not use (36 atoms): 10 s on 4 vCPUs (AMD EPYC).", "The learned potential PET-OMat, screening and relaxations of candidate slabs, 10 runs: from 9 s (at most 96 atoms) to 13 min (at most 200 atoms, 10 faces) on 16 vCPUs, summing to 38 min.", "r²SCAN+U single point, 16 runs (spin-polarised): from 20 s (36 atoms, 30 k-points) to 9.2 min (216 atoms, 6 k-points, cell with vacuum) on 16 vCPUs (AMD EPYC), summing to 46 min.", "r²SCAN+U single point, 2 runs (spin-polarised, cell with vacuum): 15 min (288 atoms, 21 k-points) and 31 min (216 atoms, 24 k-points) on 32 vCPUs.", "r²SCAN+U relaxation in a fixed cell, 5 runs (spin-polarised, cell with vacuum): from 2.8 min (108 atoms, 4 k-points, 9 steps) to 9.1 min (108 atoms, 4 k-points, 23 steps) on 16 vCPUs (AMD EPYC), summing to 26 min.", "r²SCAN+U single point with band energies, 3 runs (spin-polarised): from 12 s (36 atoms, 15 k-points, bands at 1 k-point) to 10 min (180 atoms, 6 k-points, bands at 13 k-points, cell with vacuum) on 16 vCPUs (AMD EPYC), summing to 20 min.", "HSE06 single point with band energies (36 atoms, 15 k-points, bands at 4 k-points, spin-polarised): 94 s on 16 vCPUs (AMD EPYC).", "HSE06 single point, 2 runs (108 atoms, spin-polarised, cell with vacuum): 12 min (3 k-points) and 17 min (4 k-points) on 16 vCPUs (AMD EPYC).", "Together these used 67 vCPU-hours.", "These runs were for 5 cuts of its faces together."]}}